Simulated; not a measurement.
{"formula": "C2H5AgN2O5", "space_group": "P2_1/c", "property": "surface energy and band edges", "of": {"face": "(1 2 -1)", "terminations": ["half a plane of H, with O (out of HO) at 0.33 Å, 2 O (out of CHO3) at 0.62 Å, AgH2ON (out of AgCH2O2N) at 0.86 Å, C at 1.07 Å, H at 1.15 Å, H2O (out of AgH2O) at 1.27 Å, CHN at 1.45 Å, O (out of 3 O) at 1.62 Å, HN (out of HN2) at 1.77 Å, HN2 at 2.00 Å, 3 O at 2.18 Å, CH (out of CHN) at 2.33 Å, AgHO (out of AgH2O) at 2.48 Å, C at 2.71 Å, AgCHON (out of AgCH2O2N) at 2.91 Å and CHO3 at 3.17 Å beneath it as cut", "HO (out of AgCH2O2N), with H (out of CH) at 0.31 Å, H (out of AgH2O) at 0.42 Å, N (out of CHN) at 0.61 Å, N (out of HN2) at 1.15 Å, 2 O (out of 3 O) at 1.34 Å, Ag (out of AgH2O) at 1.61 Å, CO (out of AgCH2O2N) at 2.07 Å, CHO (out of CHO3) at 2.35 Å, H (out of HO) at 2.61 Å, half a plane of H at 2.94 Å and HO at 3.27 Å beneath it as cut"]}, "method": {"name": "r²SCAN+rVV10 on a slab", "program": "dft"}, "notes": ["The cut isn't flat, but goes round some atoms.", "The slab's two sides differ, so its energy and stress are their means, and any pair of numbers is in the order of the terminations.", "The slab is bare and stoichiometric. A learned potential (PET-OMat) chose its cut and starting positions, from which r²SCAN+rVV10 relaxed it, with its middle held.", "The remaining notes are on the crystal's structure and ground state.", "r²SCAN+rVV10 puts Cu's and Ag's filled d levels too high, so such a compound's gap is typically 0.8 to 1.5 eV too narrow, and can close."], "caution": "Some of these results are doubtful; see the notes after them.", "structure": {"cell": {"a": 5.503, "b": 19.049, "c": 5.261, "beta": 100.06}, "sites": [["Ag", "4e", 0.1722, 0.0168, 0.3527], ["C", "4e", 0.3403, 0.5729, 0.3658], ["C", "4e", 0.4668, 0.1142, 0.9558], ["O", "4e", 0.0244, 0.1389, 0.581], ["O", "4e", 0.1331, 0.5642, 0.4298], ["O", "4e", 0.1932, 0.7083, 0.1964], ["O", "4e", 0.208, 0.211, 0.358], ["O", "4e", 0.4093, 0.547, 0.1686], ["N", "4e", 0.0131, 0.1867, 0.4139], ["N", "4e", 0.4249, 0.6594, 0.7233], ["H", "4e", 0.339, 0.7025, 0.6302], ["H", "4e", 0.2888, 0.6347, 0.8031], ["H", "4e", 0.3406, 0.0772, 0.8421], ["H", "4e", 0.3593, 0.1467, 0.0657], ["H", "4e", 0.4401, 0.1771, 0.6273]], "relaxed_in": "r²SCAN+rVV10", "starting_structure": "a measured one from the Crystallography Open Database", "slab": {"atoms": 300, "thickness_A": 18.9, "surface_cell": {"a": 6.92, "b": 20.76, "gamma": 89.0}}}, "values": {"mean_surface_energy_J_per_m2": null, "ionisation_energy_eV": null, "electron_affinity_eV": null}, "ground_state": {"method": "r²SCAN+rVV10", "program": "dft", "energy_above_hull_meV_per_atom": 376, "magnetic_order": "none"}, "notes_on_the_results": {"notes": ["More than 3.5 Å below the face, neighbouring atoms move 0.5 Å against each other as the slab relaxes, so it may no longer be a piece of this crystal. So its figures are unreliable, and none is given as a value.", "The cut breaks 2.8 Ag–O (2.39 Å) bonds per nm², besides 2.8 Ag–O (2.69 Å) contacts and 5.6 H···O (1.93 to 1.94 Å) hydrogen bonds, for the two new faces together.", "The remaining notes are on the crystal's structure and ground state.", "Its volume ends 6% smaller than in the measured structure from which it began. The calculation leaves out thermal and zero-point expansion."], "on_the_method": {"known_error": "None applies, since it gives no value."}}, "run_times": {"this_property": ["The learned potential PET-OMat, first guess at the structure, which DFT may not use (60 atoms): 37 s on 4 vCPUs (AMD EPYC).", "The learned potential PET-OMat, screening and relaxations of candidate slabs, 6 runs: from 13 s (at most 128 atoms) to 36 min (at most 200 atoms, 8 faces) on 16 vCPUs (AMD EPYC), summing to 86 min.", "r²SCAN+rVV10 relaxation in a fixed cell, 8 runs (cell with vacuum): from 36 s (60 atoms, 12 k-points, 7 steps) to 12 min (300 atoms, 3 k-points, 19 steps) on 16 vCPUs, summing to 23 min.", "r²SCAN+rVV10 single point, 15 runs: from 12 s (60 atoms, 9 k-points, cell with vacuum) to 3.0 min (300 atoms, 3 k-points, cell with vacuum) on 16 vCPUs, summing to 13 min.", "r²SCAN+rVV10 single point with band energies, 6 runs: from 12 s (60 atoms, 20 k-points, bands at 1 k-point) to 8.2 min (300 atoms, 3 k-points, bands at 11 k-points, cell with vacuum) on 16 vCPUs (Intel Xeon), summing to 16 min.", "HSE06 single point with band energies (60 atoms, 20 k-points, bands at 2 k-points): 29 s on 32 vCPUs (AMD EPYC).", "HSE06 single point, 3 runs (cell with vacuum): from 38 s (60 atoms, 9 k-points) to 5.2 min (120 atoms, 3 k-points) on 16 vCPUs, summing to 7.5 min.", "Together these used 39 vCPU-hours.", "These runs were for 4 cuts of its faces together."]}}